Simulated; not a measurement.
{"formula": "ZrZn2Sn", "space_group": "P4/mmm", "property": "electric field gradients and quadrupole couplings", "method": {"name": "r²SCAN", "program": "dft", "known_error": "In our tests on 74 crystals, 83 quadrupole couplings of various elements lay typically 10% from the measured ones, and within 25% four times in five, though small ones can be far off."}, "notes": ["The gradients are for atoms at rest. Vzz is the tensor's principal value of largest size. A coupling is the size of eQVzz/h, for the isotope's tabulated quadrupole moment Q (Stone, IAEA, INDC(NDS)-0833, 2021).", "Spin–orbit coupling is left out, which can move the gradients at and beside Sn. In our tests it moved some heavy elements' by next to nothing, and Bi's in Bi₂Se₃ by over half."], "caution": "Some of these results are doubtful; see the notes after them.", "structure": {"cell": {"a": 4.169, "c": 4.171}, "sites": [["Zr", "1a", 0, 0, 0], ["Zn", "2e", 0, 0.5, 0.5], ["Sn", "1c", 0.5, 0.5, 0]], "relaxed_in": "r²SCAN", "starting_structure": "a calculated one from the Alexandria database"}, "values": {"sites": {"Zr": {"Vzz_1e21_V_per_m2": -3.69, "asymmetry": 0.0, "isotope": "91Zr", "quadrupole_coupling_size_MHz": 15.7, "highest_NQR_line_MHz": 4.71}, "Zn": {"Vzz_1e21_V_per_m2": 4.9, "asymmetry": 0.69, "Vzz_axis": "at right angles to c", "isotope": "67Zn", "quadrupole_coupling_size_MHz": 14.5, "highest_NQR_line_MHz": 4.03}, "Sn": {"Vzz_1e21_V_per_m2": 19.1, "asymmetry": 0.0}}}, "ground_state": {"method": "r²SCAN", "program": "dft", "energy_above_hull_meV_per_atom": 0, "magnetic_order": "none"}, "notes_on_the_results": {"notes": ["At Zr and Sn, a coarser mesh of k-points may change the gradient by up to a quarter, or by 0.04 × 10²¹ V/m² where it is small."]}, "run_times": {"this_property": ["r²SCAN single point with electric field gradients (4 atoms, 13,718 k-points): 15 s on 16 vCPUs (AMD EPYC).", "r²SCAN single point with electric field gradients (4 atoms, 5,200 k-points): 13 s on 4 vCPUs (AMD EPYC).", "Together these used 4.9 vCPU-minutes."]}}